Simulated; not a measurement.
{"formula": "PbLa2S4", "space_group": "I-42d", "property": "relaxed structure and formation energy", "method": {"name": "r²SCAN", "program": "dft", "known_error": "On compounds other than oxides and halides in our tests, it missed measured formation enthalpies by 0.06 eV per atom and volumes by 1.6% on average. Its competing phases and elements may have used any of our builds. Put on one zero, their energies agreed within 0.13 meV per atom in nine of ten, but about one magnetic run in fifty ended in another state."}, "notes": ["A learned potential took the relaxation's first steps, and DFT finished it. No distortion of lower symmetry was looked for, except any that an order of spins or orbitals brings, so the crystal may be unstable against one.", "The values with spin–orbit coupling rest on a further run, with no atom moved. All the others leave it out. In our tests on four compounds of Pb, formation energies lay 0.12 eV per atom below measured enthalpies on average without the coupling, and 0.03 below with it.", "The hull is built from a list of measured and predicted phases of these elements, in the same method. Most of those were relaxed by a learned potential and then loosely by DFT, which in a few left the potential's cell as it was.", "Without spin–orbit coupling, which lowers free atoms of Tl, Pb, Bi and Po, the cohesive energy is too high.", "The formation energy is relative to fcc Pb, double hcp La and orthorhombic S₈.", "The relaxed crystal is itself among the listed phases, one from the Materials Project.", "The gap in r²SCAN is typically 20 to 30% too narrow, by our tests.", "With spin–orbit coupling a gap in r²SCAN is usually too narrow, so it needn't be nearer the real one than the gap without."], "caution": "Some of these results are doubtful; see the notes after them.", "structure": {"cell": {"a": 8.831, "c": 8.785}, "sites": [["Pb", "4a", 0, 0, 0], ["La", "8d", 0.3642, 0.25, 0.125], ["S", "16e", 0.0739, 0.1748, 0.3085]], "relaxed_in": "r²SCAN", "before_relaxation": {"source": "a calculated one from the Materials Project", "space_group": "I-42d", "cell": {"a": 8.824, "c": 8.782}, "sites": [["Pb", "4a", 0, 0, 0], ["La", "8d", 0.3647, 0.25, 0.125], ["S", "16e", 0.0741, 0.1744, 0.3087]]}}, "values": {"formation_energy_eV_per_atom": -1.974, "energy_above_hull_meV_per_atom": 14, "cohesive_energy_eV_per_atom": 5.19, "band_gap_eV": 2.44, "gap_is_direct": false, "least_direct_gap_eV": 2.64, "density_g_per_cm3": 5.95, "volume_Å3_per_atom": 24.47, "magnetic_order": "none", "formation_energy_with_spin_orbit_eV_per_atom": -1.936, "band_gap_with_spin_orbit_eV": 2.18, "least_direct_gap_with_spin_orbit_eV": 2.37, "dimensions_of_bonding": 3, "is_polar": false, "nearest_neighbours_Å": {"La–S": 2.91, "Pb–S": 2.99}, "neighbours": {"Pb": "8 S (4 at 2.99 and 4 at 3.19 Å)", "La": "8 S at 2.91 to 3.21 Å", "S": "4 La at 2.91 to 3.21 Å and 2 Pb at 2.99 and 3.19 Å"}, "lowest_mixture_of_other_formulas": [{"formula": "La2S3", "space_group": "Pnma", "share_of_atoms": 0.714, "formation_energy_eV_per_atom": -2.517, "structure_is_from": "the Materials Project"}, {"formula": "PbS", "space_group": "Fm-3m", "share_of_atoms": 0.286, "formation_energy_eV_per_atom": -0.666, "structure_is_from": "the Materials Project"}], "energy_above_that_mixture_meV_per_atom": 14}, "notes_on_the_results": {"notes": ["Through its 8 S, Pb shares faces with 8 La, edges with 4 Pb, and corners with 8 La. Through its 8 S, La shares faces with 4 Pb and 4 La, edges with 4 La, and corners with 4 Pb and 4 La.", "Learned potentials relaxed some other structures of this formula and put them higher, and DFT didn't calculate them, so one may still be lower. The nearest is in space group Pnma, and is estimated to lie about 45 meV per atom higher.", "No moments survive from a start with parallel spins.", "The band gap is indirect, from a point near k = (0.46, 0.46, 0.06) to a point near k = (0, 0, 0.33). The least direct gap lies at a point near k = (0, 0, 0.33). Here k is in the reciprocal axes of the conventional cell."]}, "run_times": {"relaxation_and_ground_state": ["The learned potential PET-MAD, first guess at the structure, which DFT may not use (14 atoms): 13 s on 4 vCPUs (AMD EPYC).", "r²SCAN single point, 2 runs (14 atoms, 3×3×3 k-mesh): 7 s and 20 s (spin-polarised) on 4 vCPUs (Intel Xeon).", "r²SCAN relaxation (14 atoms, 3×3×3 k-mesh, 6 steps): 23 s on 4 vCPUs (Intel Xeon).", "r²SCAN relaxation (14 atoms, 5×5×5 k-mesh, 2 steps): 16 s on 16 vCPUs (Intel Xeon).", "r²SCAN single point with band energies, 3 runs (14 atoms, 3×3×3 k-mesh): from 14 s (bands at 18 k-points) to 32 s (bands at 22 k-points) on 4 vCPUs (Intel Xeon), summing to 66 s.", "r²SCAN+SOC single point with band energies, 2 runs (14 atoms, 3×3×3 k-mesh): 11 s (with a search for the band edges over many further k-points) and 13 s (bands at 12 k-points) on 16 vCPUs.", "Together these used 19 vCPU-minutes."]}}